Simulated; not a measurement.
{"formula": "ScMo2", "space_group": "Fd-3m", "property": "relaxed structure and formation energy", "method": {"name": "r²SCAN", "program": "dft", "known_error": "On alloys and other crystals with few anions or none in our tests, it missed measured formation enthalpies by 0.05 eV per atom and volumes by 1.5% on average. Its competing phases and elements may have used any of our builds. Put on one zero, their energies agreed within 0.13 meV per atom in nine of ten, but about one magnetic run in fifty ended in another state."}, "notes": ["A learned potential took the relaxation's first steps, and DFT finished it. No distortion of lower symmetry was looked for, except any that an order of spins or orbitals brings, so the crystal may be unstable against one.", "The hull is built from a list of measured and predicted phases of these elements, in the same method. Most of those were relaxed by a learned potential and then loosely by DFT, which in a few left the potential's cell as it was.", "In our tests the cohesive energies of 22 transition metals missed by 0.4 eV per atom on average, and a compound carries its elements' errors in proportion.", "The states at the Fermi level are averaged over about 0.1 eV.", "The formation energy is relative to hcp Sc (ferromagnetic in r²SCAN, unlike the real metal; the moments lower that metal by about 40 meV per Sc atom) and bcc Mo.", "Our list of phases has no other structure of this formula, so none was compared."], "structure": {"origin_choice": 2, "cell": {"a": 7.575}, "sites": [["Sc", "8a", 0.125, 0.125, 0.125], ["Mo", "16d", 0.5, 0.5, 0.5]], "relaxed_in": "r²SCAN", "before_relaxation": {"source": "a calculated one from the Open Quantum Materials Database", "space_group": "Fd-3m", "origin_choice": 2, "cell": {"a": 7.572}, "sites": [["Sc", "8a", 0.125, 0.125, 0.125], ["Mo", "16d", 0.5, 0.5, 0.5]]}}, "values": {"formation_energy_eV_per_atom": 0.022, "energy_above_hull_meV_per_atom": 22, "cohesive_energy_eV_per_atom": 5.07, "band_gap_eV": 0.0, "states_at_fermi_level_per_eV_per_atom": 1.01, "unenhanced_sommerfeld_coefficient_mJ_per_K2_per_mol_of_atoms": 2.38, "density_g_per_cm3": 7.24, "volume_Å3_per_atom": 18.11, "magnetic_order": "none", "dimensions_of_bonding": 3, "is_polar": false, "nearest_neighbours_Å": {"Mo–Mo": 2.68, "Sc–Mo": 3.14}, "neighbours": {"Sc": "12 Mo at 3.14 Å and 4 Sc at 3.28 Å", "Mo": "6 Mo at 2.68 Å and 6 Sc at 3.14 Å [icosahedron]"}, "lowest_mixture_of_other_formulas": [{"formula": "Mo", "share_of_atoms": 0.667}, {"formula": "Sc", "share_of_atoms": 0.333}], "energy_above_that_mixture_meV_per_atom": 22}, "notes_on_the_results": {"notes": ["The relaxed crystal is itself among the listed phases, one from OQMD.", "No lower state came from starting with parallel or opposed spins."]}, "run_times": {"relaxation_and_ground_state": ["The learned potential PET-MAD, first guess at the structure, which DFT may not use (6 atoms): 25 s on 4 vCPUs (Intel Xeon).", "r²SCAN single point, 16 runs: from 3 s (6 atoms, 7×7×7 k-mesh, light settings) to 37 s (12 atoms, 256 k-points, spin-polarised, light settings) on 4 vCPUs (Intel Xeon), summing to 2.9 min.", "r²SCAN single point (12 atoms, 216 k-points, spin-polarised, light settings): 12 s on 16 vCPUs (Intel Xeon).", "r²SCAN relaxation (6 atoms, 7×7×7 k-mesh, 4 steps): 10 s on 4 vCPUs (Intel Xeon).", "r²SCAN single point with band energies (6 atoms, 432 k-points, bands at 72 k-points): 13 s on 4 vCPUs (Intel Xeon).", "Together these used 18 vCPU-minutes."]}}